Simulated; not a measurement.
{"formula": "YInSe3", "space_group": "R3m", "property": "large polarons", "method": {"name": "r²SCAN+rVV10, by Fröhlich's model and Feynman's solution of it, from the band masses, the Born charges and the vibrations at Γ, with the response to a field in r²SCAN", "program": "dft", "known_error": "In our tests on six simple semiconductors and halides, the electrons' coupling lay within 20% of the value that follows from measurements in five (listed by Devreese, arXiv:cond-mat/0004497) and was half of it in CuCl (whose measured phonon we took from memory), and holes, edges of d or f bands and compounds of Pb, Bi or Po weren't tested."}, "notes": ["Spin–orbit coupling is left out. Where an edge is made of the levels of In or Se, other than s levels, it can change that carrier's mass severalfold, and the other values change with the mass.", "Masses are in electron masses, at the polar phonons' energy from each band edge, and α is the Fröhlich coupling. The model leaves out short-range forces, which can trap a carrier whatever its α."], "caution": "Some of these results are doubtful; see the notes after them.", "structure": {"cell": {"a": 4.14, "c": 29.108}, "sites": [["Y", "3a", 0, 0, 0], ["In", "3a", 0, 0, 0.4784], ["Se", "3a", 0, 0, 0.1835], ["Se", "3a", 0, 0, 0.3912], ["Se", "3a", 0, 0, 0.6182]], "relaxed_in": "r²SCAN+rVV10", "starting_structure": "a calculated one from the Alexandria database"}, "values": {"electron_frohlich_coupling": 0.661, "electron_polaron_binding_meV": 16, "electron_polaron_mass_m_e": 0.22, "hole_frohlich_coupling": 1.4, "hole_polaron_binding_meV": 34, "hole_polaron_mass_m_e": 1.4, "mean_longitudinal_polar_phonon_meV": 24}, "ground_state": {"method": "r²SCAN+rVV10", "program": "dft", "energy_above_hull_meV_per_atom": 27, "magnetic_order": "none"}, "notes_on_the_results": {"notes": ["ε∞ is 6.67 and ε₀ is 11.3, and 1/ε∞ − 1/ε₀, as a mean over directions, is 0.0604. The longitudinal polar modes that screen most lie between 14 and 32 meV.", "Electrons, at Γ: the conductivity mass is 0.20, and α uses ⟨√m⟩² = 0.20. Summed over the polar modes, α is 0.66, and with a mean phonon of 24 meV the length √(ħ/2mω) is 28.4 Å. The polaron is bound by 16.0 meV, and its mass is 0.22.", "Holes, at Γ: the conductivity mass is 0.97, and α uses ⟨√m⟩² = 0.98, over 2 bands. Summed over the polar modes, α is 1.40, and with a mean phonon of 24 meV the length √(ħ/2mω) is 12.7 Å. The polaron is bound by 34.3 meV, and its mass is 1.4. With the band's anisotropy, the coupling is taken to add to the polaron's mass as α = 1.81 would in a round band. By direction and band, the masses run from about 0.25 to 5.7 or more, so one mass stands for them only roughly.", "With so narrow a calculated gap, ε∞ and a light band's mass can be far off, and the polarons' values with them.", "The remaining notes are on the crystal's structure and ground state.", "At its size, the gap in r²SCAN+rVV10 is typically 20 to 40% too narrow, by our tests, and can be under half the real one."]}, "run_times": {"this_property": ["r²SCAN+rVV10 finite-difference Γ-point phonons with their ground state (5 atoms, 200 k-points): 31 s on 16 vCPUs (Intel Xeon).", "r²SCAN DFPT permittivity and Born charges with their ground state (5 atoms, 200 k-points, further k-points of its own for the field's response): 39 s on 16 vCPUs (Intel Xeon).", "r²SCAN+rVV10 single point with band energies (5 atoms, 100 k-points, bands at 56 k-points): 5 s on 4 vCPUs (AMD EPYC).", "Together these used 19 vCPU-minutes."]}}